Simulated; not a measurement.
{"formula": "CaMgSnF6", "space_group": "P312", "property": "Mössbauer parameters", "of": {"nucleus": "119Sn"}, "method": {"name": "r²SCAN", "program": "dft", "known_error": "In our tests its isomer shifts missed 27 measured ones by 0.12 mm/s on average, and its splittings were typically a quarter off, and too large for tin(II)."}, "notes": ["The parameters are for atoms at rest. Velocities are for the γ ray of 23.87 keV. The splitting has the sign of eQVzz, for the excited level's tabulated quadrupole moment Q of −132 mb (Stone, IAEA, INDC(NDS)-0833, 2021).", "The isomer shift is against CaSnO₃ or SnO₂, from the density at the nucleus by a straight line that is fitted to the measured shifts of 27 sites. How well it ranks similar crystals hasn't been tested.", "Spin–orbit coupling is left out, which can move the gradients at and beside Sn. In our tests it moved some heavy elements' by next to nothing, and Bi's in Bi₂Se₃ by over half.", "The remaining notes are on the crystal's structure and ground state.", "The gap of a halide in r²SCAN is typically 25 to 35% too narrow, by our tests."], "values": {"sites": {"Sn": {"isomer_shift_mm_per_s": 4.61, "quadrupole_splitting_mm_per_s": 0.0, "Vzz_1e21_V_per_m2": -0.022, "asymmetry": 0, "Vzz_axis": "along c"}}}, "structure": {"cell": {"a": 5.619, "c": 4.94}, "sites": [["Ca", "1a", 0, 0, 0], ["Mg", "1c", "1/3", "2/3", 0], ["Sn", "1f", "2/3", "1/3", 0.5], ["F", "6l", 0.0376, 0.3654, 0.2215]], "relaxed_in": "r²SCAN", "starting_structure": "a calculated one from the Alexandria database"}, "ground_state": {"method": "r²SCAN", "program": "dft", "energy_above_hull_meV_per_atom": 123, "magnetic_order": "none"}, "notes_on_the_results": {"notes": ["By Löwdin's projections, Sn's valence shell holds 1.92 s and 0.85 p electrons, of which the p orbital along the axis of Vzz holds 0.29 electrons, and the two across it 0.28 each on average. These counts move charge from anions to cations, so they compare only between sites with like neighbours, and to about 0.03 electron. In our tests an imbalance of under 0.2 electron followed the gradient poorly. In a few test crystals an s electron was worth about +3.6 mm/s of shift, and a p electron −0.4."]}, "run_times": {"this_property": ["r²SCAN single point with electric field gradients (9 atoms, 324 k-points): 10 s on 4 vCPUs (AMD EPYC).", "r²SCAN single point (9 atoms, 324 k-points): 14 s on 4 vCPUs (AMD EPYC).", "Together these used 96 vCPU-seconds."]}}